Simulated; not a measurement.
{"formula": "MgTa2Ru5B2", "space_group": "P4/mbm", "property": "plasma frequency and Fermi velocity", "method": {"name": "r²SCAN", "program": "The DFT code and BoltzTraP2 26.3.1", "known_error": "In our tests on 28 metals, its plasma frequencies missed the measured ones by 13% in the median and were mostly too high, most of all in the magnets Fe and FeSn, at 1.7 and 2.6 times the measured."}, "notes": ["BoltzTraP2 interpolated the bands from 1380 irreducible k-points. The sums over the Fermi surface are at 300 K, without spin–orbit coupling. The plasma frequency is Drude's, unscreened. All electrons are taken to have one mean free path λ, which isn't calculated. Correlations that make electrons heavier are left out."], "structure": {"cell": {"a": 9.237, "c": 3.033}, "sites": [["Mg", "2a", 0, 0, 0], ["Ta", "4g", 0.1775, 0.6775, 0], ["Ru", "2c", 0, 0.5, 0.5], ["Ru", "8j", 0.0717, 0.2178, 0.5], ["B", "4g", 0.3747, 0.8747, 0]], "relaxed_in": "r²SCAN", "starting_structure": "a calculated one from the Alexandria database"}, "values": {"plasma_frequency_eV": 3.57, "rms_fermi_velocity_1e5_m_per_s": 3.52, "resistivity_times_mean_free_path_1e-16_ohm_m2": 15.3, "lowest_plasma_frequency_eV": 2.63, "highest_plasma_frequency_eV": 4.95, "resistivity_times_mean_free_path_along_best_axis_1e-16_ohm_m2": 8.83, "resistivity_times_mean_free_path_along_worst_axis_1e-16_ohm_m2": 24.3}, "ground_state": {"method": "r²SCAN", "program": "dft", "energy_above_hull_meV_per_atom": 23, "magnetic_order": "none"}, "notes_on_the_results": {"notes": ["The plasma frequency is 2.63 eV in the ab plane and 4.95 along c, with a root mean square of 3.57. On their own k-mesh, these sums have 0.51 states per eV and atom at the Fermi level.", "The resistivity times λ is 24.3 × 10⁻¹⁶ Ω m² in the ab plane and 8.83 along c, with a harmonic mean of 15.3."]}, "run_times": {"this_property": ["r²SCAN single point with band energies, 10 runs (20 atoms, 162 k-points): from 8 s (bands at 96 k-points) to 74 s (bands at 690 k-points) on 16 vCPUs, summing to 6.5 min.", "BoltzTraP2, band interpolation and Boltzmann transport, 5 runs (20 atoms): from 3 s (12 bands, 45 irreducible k-points) to 16 s (13 bands, 1,380 irreducible k-points) on 4 vCPUs (AMD EPYC), summing to 32 s.", "Together these used 1.8 vCPU-hours."]}}